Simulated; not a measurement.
{"formula": "TlTbS2", "space_group": "R-3m", "property": "large polarons", "method": {"name": "r²SCAN+rVV10, by Fröhlich's model and Feynman's solution of it, from the band masses, the Born charges and the vibrations at Γ, with the response to a field in r²SCAN", "program": "our DFT code", "known_error": "In our tests on six simple semiconductors and halides, the electrons' coupling lay within 20% of the value that follows from measurements in five (listed by Devreese, arXiv:cond-mat/0004497) and was half of it in CuCl (whose measured phonon we took from memory), and holes, edges of d or f bands and compounds of Pb, Bi or Po weren't tested; none of those tests used our PAW files with 4f in the core."}, "notes": ["Spin–orbit coupling is left out. Where an edge is made of the levels of Tl, other than s levels, it can change that carrier's mass severalfold, and the other values change with the mass.", "With 4f held in the core, the band edges are those of the other electrons, and the real crystal may have a 4f level between them.", "Masses are in electron masses, at the polar phonons' energy from each band edge, and α is the Fröhlich coupling. The model leaves out short-range forces, which can trap a carrier whatever its α.", "Here k is in the reciprocal vectors of the cell that is given.", "The remaining notes are on the crystal's structure and ground state.", "Tb is calculated as trivalent, with its 4f electrons held in the core, so their moment and levels are left out. Its PAW file is pslibrary's, regenerated with an added f projector that was set by agreement with VASP.", "The gap in r²SCAN+rVV10 is typically 20 to 30% too narrow, by our tests.", "With spin–orbit coupling a gap in r²SCAN+rVV10 is usually too narrow, so it needn't be nearer the real one than the gap without.", "The ground state's values with spin–orbit coupling are our DFT code's without it, plus the changes that VASP finds in r²SCAN, since our DFT code can't add it with our PAW files that hold 4f electrons in the core."], "caution": "The crystal's structure or ground state is in some doubt; see the notes after the results.", "values": {"electron_frohlich_coupling": 2.35, "electron_polaron_binding_meV": 69, "electron_polaron_mass_m_e": 1.6, "hole_frohlich_coupling": 1.4, "hole_polaron_binding_meV": 41, "hole_polaron_mass_m_e": 0.45, "mean_longitudinal_polar_phonon_meV": 28}, "structure": {"cell": {"a": 4.006, "c": 22.365}, "sites": [["Tl", "3a", 0, 0, 0], ["Tb", "3b", 0, 0, 0.5], ["S", "6c", 0, 0, 0.2337]], "relaxed_in": "r²SCAN+rVV10", "starting_structure": "a calculated one from the Materials Project"}, "ground_state": {"method": "r²SCAN+rVV10", "program": "our DFT code", "energy_above_hull_meV_per_atom": 0, "magnetic_order_without_4f_moments": "none"}, "notes_on_the_results": {"notes": ["ε∞ is 6.69 and ε₀ is 21.9, and 1/ε∞ − 1/ε₀, as a mean over directions, is 0.103. The longitudinal polar modes that screen most lie between 12 and 36 meV. One mean stands for them only roughly.", "Electrons, at a point near k = (0, 0.46, 1.04): the conductivity mass is 0.99, and α uses ⟨√m⟩² = 1.0. Summed over the polar modes, α is 2.35, and with a mean phonon of 29 meV the length √(ħ/2mω) is 11.4 Å. The polaron is bound by 69.4 meV, and its mass is 1.6.", "Holes, at the zone-boundary point k = (0, 0, 1.5): the conductivity mass is 0.34, and α uses ⟨√m⟩² = 0.37. Summed over the polar modes, α is 1.40, and with a mean phonon of 29 meV the length √(ħ/2mω) is 19.0 Å. The polaron is bound by 40.9 meV, and its mass is 0.45. With the band's anisotropy, the coupling is taken to add to the polaron's mass as α = 1.58 would in a round band. By direction and band, the masses run from about 0.19 to 0.56 or more, so one mass stands for them only roughly.", "The remaining notes are on the crystal's structure and ground state.", "The ground state's band edges weren't searched for again with spin–orbit coupling, so its gap with that may be too wide."]}, "run_times": {"this_property": ["Our DFT code, r²SCAN+rVV10 finite-difference Γ-point phonons with their ground state (4 atoms, 196 k-points): 58 s on 16 vCPUs (Intel Xeon).", "Our DFT code, r²SCAN DFPT permittivity and Born charges with their ground state (4 atoms, 196 k-points, 256-point k-mesh for the field's response in a reduced basis, 1,920-point k-mesh for the sum of the electric susceptibility): 3.1 min on 4 vCPUs (AMD EPYC).", "Our DFT code, r²SCAN+rVV10 single point with band energies, 2 runs (4 atoms, 100 k-points): 8 s (bands at 56 k-points) and 14 s (bands at 197 k-points) on 4 vCPUs (Intel Xeon).", "Together these used 29 vCPU-minutes."]}}